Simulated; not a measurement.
{"formula": "CsNaNpI6", "space_group": "P-31c", "property": "magnetic ground state among collinear orders", "method": {"name": "r²SCAN+U (U = 1 eV on Np)", "program": "dft", "known_error": "Our tests don't give its error for the magnetic order of a compound of Np or Pu, and it can choose the wrong order, or give one to a crystal that really has none."}, "notes": ["The moments are spins alone, and a site's is that within a sphere whose radius is about 0.4 of its atom's shortest bond.", "The values with spin–orbit coupling rest on a further run, with no atom moved and the spins started along c. All the others leave it out. A small change in an actinide's spin doesn't show that the coupling matters little.", "The moments on neptunium are the spins alone, without the orbital moment, which opposes the spin and is usually as large or larger. The real moments on neptunium, and their order, may be quite different, or they may vanish.", "With spin–orbit coupling a gap in r²SCAN+U is usually too narrow, so it needn't be nearer the real one than the gap without.", "The nearest spins form triangles, whose three spins can't all be opposed. So a non-collinear order, which this search leaves out, may be lower."], "caution": "Some of these results are doubtful; see the notes after them.", "structure": {"cell": {"a": 7.995, "c": 17.373}, "sites": [["Cs", "2b", 0, 0, 0], ["Na", "2c", "1/3", "2/3", 0.25], ["Np", "2d", "2/3", "1/3", 0.25], ["I", "12i", 0.0185, 0.3685, 0.6492]], "relaxed_in": "r²SCAN+U (U = 1 eV on Np)", "starting_structure": "a calculated one from the Alexandria database"}, "values": {"magnetic_order": "antiferromagnetic", "kind_of_order_is_decided_in_this_method": false, "net_moment_μB_per_formula_unit": 0.0, "site_moments_μB": {"Np": [3.18, -3.18], "I": [0.04, -0.04]}, "with_spin_orbit": {"sizes_of_spin_moments_μB": {"Np": 3.02}}, "without_it_on_the_same_k_points": {"sizes_of_spin_moments_μB": {"Np": 3.18}}, "list_of_orders": [{"order": "the ground state's order (spins opposed in 2/3 of the Np–Np pairs at 7.99 Å and 1/3 at 9.84 Å)", "energy_meV_per_magnetic_atom": -0.4}, {"order": "spins opposed in 2/3 of the Np–Np pairs at 7.99 Å and half at 9.84 Å", "energy_meV_per_magnetic_atom": -0.4}, {"order": "spins opposed in 2/3 of the Np–Np pairs at 7.99 Å and 2/3 at 9.84 Å", "energy_meV_per_magnetic_atom": -0.3}, {"order": "spins opposed in none of the Np–Np pairs at 7.99 Å and all at 9.84 Å", "energy_meV_per_magnetic_atom": 0.0}, {"order": "parallel spins", "energy_meV_per_magnetic_atom": 0}]}, "ground_state": {"method": "r²SCAN+U", "program": "dft", "energy_above_hull_meV_per_atom": 43}, "notes_on_the_results": {"notes": ["By their coarse meshes of k-points, the list's energies can be several meV off.", "The magnetic order is undecided, since the lowest states are too close to rank with confidence. One of them has a net moment of 3.0 μB per formula unit, and the values are for another. Spins are opposed in 2/3 of the Np–Np pairs at 7.99 Å and in 1/3 at 9.84 Å. The spins form (100) layers 2.3 to 4.6 Å apart, two up and two down. With its spins parallel, the net moment is 3.00 μB per formula unit, which counts the spin outside the spheres too. The spins lie 8.0 Å or more apart and hardly couple, so they would be paramagnetic at all but the lowest temperatures.", "This is the lowest state found from six collinear starts. The list's distances and energies, per Np, are from rougher runs with fewer k-points, on the structure relaxed from parallel spins. With the full k-points, and relaxed only where that promised a gain, this state lies 0.4 meV per Np below parallel spins. Relaxing this order promised next to no gain, so its structure is the one to which the parallel start relaxed. The list leaves out further states, from 0.0 up.", "The electrons with a U may settle in several states, and this is the lowest that a search found in this cell. A run that starts from free atoms' orbitals, with high parallel spins, ends instead in a metal. That lies 65 meV per atom above the lowest state that a search of the orbitals finds, with both on a starting guess that a learned potential had relaxed and DFT hadn't.", "The ground state's band edges weren't searched for again with spin–orbit coupling, so its gap with that may be too wide."]}}